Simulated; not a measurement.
{"formula": "Rh3Te8", "space_group": "R-3", "property": "electron–phonon coupling and superconductivity", "method": {"name": "Harmonic phonons and their coupling to the electrons by linear response in PBEsol, with spin–orbit coupling, and then the isotropic Eliashberg equations, with an assumed μ* of 0.13, the conventional value (arXiv:cond-mat/9604124), which we take at the phonons' root mean square energy", "program": "dft", "known_error": "In our tests on 11 heavy superconductors it gave 0.4 to 3.4 times the measured transition temperatures, and typically 0.8 times."}, "notes": ["The mesh of phonons stands for a supercell 13 Å wide. The electrons' smearing of 0.4 eV, with which the phonons were calculated, can hide a weak charge-density wave. For the sums over the Fermi surface, the phonons and their coupling were interpolated onto a much denser mesh.", "A transition temperature of zero means that none was found down to 0.1 K.", "Our own script gets the gap at 0 K, which is Δ and not 2Δ, from the isotropic transition by Mitrović's fit, the coherence length from that gap, and the penetration depth from λ and the plasma energy, as means over directions for a crystal without defects.", "It's in PBEsol since we don't run r²SCAN's linear response with spin–orbit coupling."], "caution": "Some of these results are doubtful; see the notes after them.", "structure": {"cell": {"a": 9.197, "c": 11.039}, "sites": [["Rh", "9d", 0.5, 0, 0.5], ["Te", "6c", 0, 0, 0.131], ["Te", "18f", -0.0009, 0.2509, 0.3773]], "relaxed_in": "r²SCAN+rVV10", "starting_structure": "a calculated one from the Materials Project"}, "values": {"electron_phonon_coupling_lambda": 0.4, "lambda_by_the_element_that_moves": {"Rh": 0.08, "Te": 0.32}, "three_lowest_branches_share_of_lambda_percent": 15, "most_strongly_coupled_share_of_the_zone_that_gives_half_of_lambda_percent": 45, "superconducting_temperature_K": 0.22, "superconducting_temperature_at_other_mu_star_K": {"0.10": 0.53, "0.16": 0}, "superconducting_temperature_anisotropic_K": 0.51, "superconducting_temperature_by_mcmillans_formula_K": 0.25, "superconducting_temperature_by_allen_and_dynes_formula_K": 0.26, "superconducting_gap_meV": 0.033, "london_penetration_depth_nm": 94, "coherence_length_nm": 1800, "sommerfeld_coefficient_with_phonon_enhancement_mJ_per_K2_per_mol_of_formula_units": 13, "states_of_both_spins_at_fermi_level_per_eV_per_atom": 0.35, "plasma_energy_eV": 2.5, "root_mean_square_fermi_speed_1e6_m_per_s": 0.4, "coupling_weighted_logarithmic_mean_phonon_energy_meV": 13, "coupling_weighted_root_mean_square_phonon_energy_meV": 15, "lambda_times_mean_square_phonon_energy_meV2": 91, "phonon_energy_below_which_half_of_lambda_lies_meV": 13, "highest_phonon_energy_meV": 27}, "ground_state": {"method": "r²SCAN+rVV10", "program": "dft", "energy_above_hull_meV_per_atom": 0, "magnetic_order": "none"}, "notes_on_the_results": {"notes": ["The values aren't for the structure given, but for the one to which it relaxes again in PBEsol without dispersion forces or spin–orbit coupling, where its volume is 3.0% smaller.", "The anisotropic transition temperature is from equations that let the gap vary over the Fermi surface, and follow the density of states away from the Fermi level. At a quarter of that temperature, the middle 90% of the states at the Fermi level have gaps of 0.013 to 0.101 meV, a spread of 139% of their mean. With a transition under 1 K, that spread is unsure, and isn't among the values.", "With an eighth of the points on the mesh for the Fermi surface, λ comes out within 1%, and the transition within 0.1 K. The full mesh's density of states is within 3% of the converged one. The phonons' own mesh wasn't refined.", "A run warned that the anisotropic equations gave gaps of both signs. An assumed μ* can then stand for too little repulsion, so their transition temperature may be too high."]}, "run_times": {"this_property": ["PBEsol single point (11 atoms, 32 k-points): 4 s on 4 vCPUs (AMD EPYC 9R45).", "PBEsol single point (11 atoms, 432 k-points): 9 s on 16 vCPUs (Intel Xeon).", "PBEsol relaxation (11 atoms, 128 k-points, 7 steps): 18 s on 16 vCPUs (Intel Xeon).", "PBEsol+SOC DFPT electron–phonon coupling with its ground state, Boltzmann resistivity and Eliashberg equations (11 atoms, 6×6×6 k-mesh, 2×2×2 q-mesh, 14×14×14 fine k- and q-mesh): 55 min on 60 vCPUs (Intel Xeon).", "Together these used 55 vCPU-hours."]}}